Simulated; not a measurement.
{"formula": "CuFe(PO4)2", "space_group": "P2_1/m", "property": "magnetic ground state among collinear orders", "method": {"name": "r²SCAN+U (U = 2.5 eV on Fe)", "program": "dft", "known_error": "On oxides and halides with a U in our tests, it told rightly whether a magnet has a net moment or is an antiferromagnet in 158 of 184, missed measured ordered moments by 0.3 μB on average, and gave an order to 10 of 11 that really have none. Its competing phases and elements may have used one too. Put on one zero, their energies agreed within 0.13 meV per atom in nine of ten, but about one magnetic run in fifty ended in another state."}, "notes": ["The moments are spins alone, and a site's is that within a sphere whose radius is about 0.4 of its atom's shortest bond.", "A label such as O1 counts that element's sites, in the structure's order.", "r²SCAN binds monovalent Cu in oxides too weakly against divalent Cu and the metal, by about 0.1 eV for each Cu atom in our test against measurement. So it makes Cu₂O unstable against CuO and Cu, though the real one is stable.", "In our tests on oxides, the gap in r²SCAN with a U missed measured ones by 0.5 eV on average, and was about as often too wide as too narrow."], "caution": "Some of these results are doubtful; see the notes after them.", "values": {"magnetic_order": "antiferromagnetic", "kind_of_order_is_decided_in_this_method": true, "net_moment_μB_per_formula_unit": 0.0, "site_moments_μB": {"Fe": [3.98, -3.98], "O1": [0.05, -0.05], "O3": [0.08, -0.08], "O6": [0.09, -0.09]}, "list_of_orders": [{"order": "the ground state's order (spins opposed in all of the Fe–Fe pairs at 4.92 Å, half at 5.15 Å and half at 6.55 Å)", "energy_meV_per_magnetic_atom": -24}, {"order": "spins opposed in none of the Fe–Fe pairs at 4.92 Å, half at 5.15 Å and half at 6.55 Å", "energy_meV_per_magnetic_atom": -23}, {"order": "spins opposed in all of the Fe–Fe pairs at 4.92 Å, all at 5.15 Å and all at 6.55 Å", "energy_meV_per_magnetic_atom": -10.4}, {"order": "spins opposed in all of the Fe–Fe pairs at 4.92 Å, all at 5.15 Å and none at 6.55 Å", "energy_meV_per_magnetic_atom": -9.8}, {"order": "parallel spins", "energy_meV_per_magnetic_atom": 0}]}, "structure": {"cell": {"a": 4.924, "b": 5.884, "c": 10.008, "beta": 95.68}, "sites": [["Cu", "2e", 0.1483, 0.25, 0.1927], ["Fe", "2e", 0.4436, 0.25, 0.7064], ["P", "2e", 0.6164, 0.25, 0.3997], ["P", "2e", 0.9499, 0.25, 0.893], ["O", "2e", 0.2462, 0.25, 0.8715], ["O", "2e", 0.3001, 0.25, 0.3636], ["O", "2e", 0.6516, 0.25, 0.5523], ["O", "2e", 0.9059, 0.25, 0.0426], ["O", "4f", 0.2264, 0.5557, 0.1797], ["O", "4f", 0.2609, 0.5377, 0.6601]], "relaxed_in": "r²SCAN+U (U = 2.5 eV on Fe)", "starting_structure": "a calculated one from the Materials Project"}, "ground_state": {"method": "r²SCAN+U", "program": "dft", "energy_above_hull_meV_per_atom": 56}, "notes_on_the_results": {"notes": ["By their coarse meshes of k-points, the list's energies can be several meV off.", "Spins are opposed in all of the Fe–Fe pairs at 4.92 Å and in half at 5.15 Å. The spins form (110) layers 1.5 to 2.3 Å apart, two up and two down.", "This is the lowest state found from 11 collinear starts. The list's distances and energies, per Fe, are from rougher runs with fewer k-points, on the structure relaxed from parallel spins. With the full k-points, and relaxed only where that promised a gain, this state lies 24 meV per Fe below parallel spins. Relaxing this order promised next to no gain, so its structure is the one to which the parallel start relaxed. The list leaves out further states, from −9.2 up.", "The electrons with a U may settle in several states, and this is the lowest that a search found in this cell."]}}